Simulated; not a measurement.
{"material": "amorphous SiO₂/largely crystalline HfO₂ with an oxide layer of 75% Al and 25% Gd", "family": "dipole layers between amorphous silica and largely crystalline hafnia", "design": {"dopant": "Al", "codopant": "Gd", "share": 25}, "added_cations_1e14_per_cm2": {"Al": 5.44, "Gd": 1.81}, "method": "Learned potentials made this structure. NEP89 quenched the two films, and PET-MAD relaxed them, and then, with every mass set to 25 u, melted the middle of the stack at 5000 K, held it at 3200 K for 4.5 ps, cooled it to 1400 K in 9 ps and then to 100 K, and relaxed it. r²SCAN in VASP at 420 eV (PAW, Γ point, dipole correction) then relaxed it for up to 12 steps, towards 0.12 eV/Å. Atoms tagged 0 stayed where the potentials put them, and those tagged 2 moved as one body. A threshold shift is the vacuum step of a blank, which is the same stack with a layer of HfO₂, less this stack's. The learned potential is poor for open 4f shells, so it melted Y in place of Gd, and only the DFT relaxation tells the two apart. There Gd is trivalent, with its 4f electrons held in the core, so their levels are left out of the gap. Our DFT code has no PAW file of Eu, Gd or Yb with 4f in the core, so VASP calculated these cells. The undoped ones are our DFT code's.", "check_against_measurements": "This method missed its check: for six elements, differences between mean shifts were 0.32 V off, where 0.25 was allowed and predicting no change gives 0.44. That supports a large change's direction, and not its size. The other quantities are unchecked. Measured with Al alone, in other stacks: +40 mV for each 10¹⁴/cm² (Suarez-Segovia et al., IEEE Electron Device Letters), and +0.12 V for 0.56 nm of its oxide (Zheng et al., IEEE Transactions on Electron Devices, 2022). Measured with Gd alone, in other stacks: about −0.35 V from a cap of unknown dose, though +0.11 V without the gate's silicon overlayer (Caraveo-Frescas et al., Applied Physics Letters, 2012).", "limits": "There is no silicon channel, gate metal or fixed charge, and the layer was put at the interface by hand. The potentials have no explicit long-range electrostatics. PET-MAD's energies favour large dipoles more than r²SCAN's do, so it probably exaggerates differences between layers. The slab's free faces can set its gap. The melt's height is fixed by an assumed volume for each oxide, which the added thickness mostly repeats.", "note": "This is one small glass. Its step scatters from glass to glass by 0.6 to 1.2 V, depending on the layer, so only the mean of many is a prediction. A state's shares are of its weight inside VASP's PAW spheres, and another division would give other shares.", "zero_of_the_shifts": "The blank only adds HfO₂ to HfO₂, which should shift nothing, yet its vacuum step lies 0.26 ± 0.05 V from that of the stack with no layer, for an unknown cause. So the zero of these shifts is unsure by about that much, and those from the blank were mostly more negative than the measured ones. This layer's mean shift is negative from the blank and positive from the stack with no layer, so the calculation doesn't show which way it moves a threshold.", "threshold_shift_of_all_cells_V": {"mean": -0.094, "standard_error": 0.076, "cells": 127, "mean_from_the_stack_with_no_layer": 0.171}, "r2SCAN": {"vacuum_step_hafnia_less_silica_eV": 0.167, "slab_gap_eV": 3.64, "highest_filled_state_shares": {"Si": 0.0, "O": 0.94, "Hf": 0.06, "Al": 0.0, "Gd": 0.0}, "lowest_empty_state_shares": {"Si": 0.01, "O": 0.2, "Hf": 0.65, "Al": 0.04, "Gd": 0.1}, "threshold_shift_V": -1.018, "largest_force_left_eV_per_angstrom": 0.098, "dopants": {"Al": {"effective_coordination_number": 4.11, "oxygen_bond_angstrom": 1.809, "share_of_its_oxygens_on_Si": 0.36, "share_of_its_oxygens_on_Hf": 0.68}, "Gd": {"effective_coordination_number": 4.93, "oxygen_bond_angstrom": 2.285, "share_of_its_oxygens_on_Si": 0.45, "share_of_its_oxygens_on_Hf": 0.64}}, "Si_O_Si_bridges": 42, "oxygens_on_one_Si": 12, "O_O_bonds": 0}, "structure_from_the_learned_potentials": {"cell_angstrom": [10.5, 10.5, 29.0], "elements": "Si O Si O O O O O O Si O O O O Si Si O Si O Si O O O O Si O Si Si O O Si O O Si Si Si O O O Si O Si O O O Si Si Si Si O O O O O O O O O O O Si Si O O Si O O Si O O O O O O O Hf Hf O O Hf O O O Hf O O Hf O Hf O O Hf O Hf O O Hf Hf O O Hf O O Hf O O O O Hf Hf Hf O O O O O Hf O Hf O O O O O O O O Hf Hf O O O Hf Hf Hf O O O O O O Hf Hf O Al Gd O O O Al O O O Al Gd Al O O O O O Al Al O", "tags": "00010100001101010001111001111001111101100101001000011001000111011110001111212111112121212121211111221211212122221112212222211211122122121222122211111111111111111111", "positions_angstrom": [[9.522, 5.212, 6.621], [1.116, 10.161, 7.831], [8.882, 2.516, 6.614], [0.934, 10.427, 11.993], [2.77, 6.05, 5.788], [9.213, 9.345, 15.364], [8.828, 3.955, 5.837], [6.67, 3.954, 9.187], [2.35, 8.626, 5.906], [1.227, 9.735, 6.242], [9.394, 5.629, 12.873], [9.274, 4.051, 15.547], [7.623, 1.512, 6.347], [4.4, 8.072, 10.415], [9.323, 7.994, 6.56], [3.519, 4.416, 9.352], [2.025, 3.406, 5.526], [4.542, 7.228, 9.071], [2.175, 1.933, 7.576], [1.33, 1.147, 11.04], [8.41, 0.887, 10.881], [0.426, 1.435, 9.696], [1.415, 2.455, 12.014], [5.944, 7.46, 8.253], [6.15, 8.318, 6.873], [2.886, 8.724, 12.397], [8.866, 5.856, 11.327], [10.337, 7.964, 9.633], [2.629, 0.722, 10.059], [8.635, 5.38, 7.988], [1.447, 2.0, 6.119], [6.972, 9.262, 10.677], [6.33, 2.32, 11.16], [6.991, 8.305, 11.991], [5.407, 4.129, 15.387], [2.67, 3.579, 12.099], [1.71, 0.561, 5.398], [4.3, 3.031, 9.57], [5.526, 8.211, 12.713], [3.375, 7.465, 6.356], [9.518, 6.581, 5.778], [7.609, 1.716, 12.007], [7.717, 8.217, 6.453], [4.48, 5.687, 9.536], [3.365, 7.484, 7.982], [2.111, 4.739, 6.502], [1.357, 8.848, 11.896], [8.258, 4.146, 8.963], [6.875, 0.624, 7.513], [3.033, 4.495, 7.797], [9.944, 7.774, 8.066], [6.737, 0.824, 13.133], [2.122, 4.504, 13.344], [5.924, 9.937, 6.965], [8.842, 2.826, 8.212], [9.476, 9.197, 10.169], [4.935, 7.755, 5.901], [0.576, 4.932, 7.0], [10.242, 9.147, 5.872], [1.286, 8.316, 10.322], [8.191, 10.099, 9.959], [5.84, 2.662, 9.641], [5.98, 1.523, 8.505], [9.925, 6.623, 10.407], [4.106, 7.739, 11.985], [8.714, 4.459, 10.51], [7.552, 6.822, 11.559], [1.67, 0.915, 8.729], [10.326, 1.927, 6.242], [8.086, 10.448, 8.358], [2.508, 4.323, 10.637], [3.825, 6.245, 12.417], [4.741, 1.171, 19.88], [6.129, 2.915, 14.575], [1.364, 4.668, 23.597], [9.428, 7.378, 14.061], [8.369, 6.114, 22.067], [6.269, 1.163, 17.399], [3.773, 3.902, 15.395], [7.824, 2.812, 16.431], [0.293, 6.568, 15.37], [1.416, 0.888, 19.944], [6.612, 2.278, 21.591], [0.068, 0.505, 15.769], [1.357, 2.225, 23.534], [5.62, 7.196, 17.658], [3.112, 3.521, 23.173], [3.718, 9.113, 17.032], [6.614, 3.528, 23.178], [1.483, 4.306, 16.636], [4.867, 9.919, 23.594], [2.958, 2.135, 19.395], [10.111, 7.52, 21.576], [10.057, 7.126, 19.277], [8.27, 8.302, 18.411], [1.07, 2.152, 15.079], [4.622, 0.33, 16.394], [4.042, 7.854, 18.723], [6.617, 10.248, 21.78], [8.37, 9.926, 23.591], [6.498, 0.523, 19.272], [3.117, 4.992, 21.782], [10.476, 0.737, 17.64], [6.768, 7.346, 19.45], [10.113, 10.247, 21.77], [5.73, 9.18, 19.312], [3.112, 2.271, 21.586], [7.944, 8.814, 13.243], [4.867, 0.862, 22.071], [10.117, 8.774, 23.16], [1.364, 0.859, 22.059], [10.106, 2.274, 21.58], [2.62, 6.828, 17.817], [1.051, 3.248, 19.215], [8.357, 6.235, 19.952], [8.365, 2.232, 23.543], [4.867, 6.11, 22.07], [3.507, 3.98, 18.964], [3.118, 8.773, 23.164], [6.627, 7.526, 21.585], [3.12, 7.519, 21.581], [3.119, 10.244, 21.773], [4.861, 4.671, 23.602], [4.198, 0.955, 14.643], [3.252, 7.0, 15.051], [1.366, 7.478, 23.529], [1.269, 6.312, 19.978], [1.878, 7.902, 16.176], [1.876, 4.96, 18.595], [8.376, 7.482, 23.542], [6.616, 4.998, 21.788], [6.226, 9.679, 15.485], [8.365, 0.866, 22.065], [1.366, 6.105, 22.063], [10.107, 1.811, 19.285], [4.86, 2.228, 23.547], [8.369, 0.794, 19.929], [4.872, 7.478, 23.54], [8.366, 4.676, 23.598], [10.116, 4.992, 21.777], [4.939, 6.533, 19.936], [6.622, 8.776, 23.17], [10.112, 3.522, 23.169], [1.368, 9.919, 23.584], [5.154, 1.872, 13.51], [5.734, 7.504, 15.536], [0.125, 8.141, 17.53], [3.168, 1.72, 17.233], [10.229, 5.578, 18.048], [10.397, 5.1, 16.394], [8.683, 2.631, 12.73], [5.357, 5.527, 14.548], [4.028, 2.833, 12.52], [7.64, 10.257, 14.548], [10.346, 3.526, 13.622], [3.512, 5.572, 14.032], [1.453, 9.643, 15.444], [6.321, 4.157, 16.709], [0.324, 8.107, 12.889], [8.541, 1.202, 15.298], [8.065, 7.164, 15.681], [2.43, 2.89, 16.03], [8.964, 8.284, 16.799], [8.754, 2.801, 18.096]]}, "structure_after_r2SCAN": {"cell_angstrom": [10.5, 10.5, 29.0], "elements": "Si O Si O O O O O O Si O O O O Si Si O Si O Si O O O O Si O Si Si O O Si O O Si Si Si O O O Si O Si O O O Si Si Si Si O O O O O O O O O O O Si Si O O Si O O Si O O O O O O O Hf Hf O O Hf O O O Hf O O Hf O Hf O O Hf O Hf O O Hf Hf O O Hf O O Hf O O O O Hf Hf Hf O O O O O Hf O Hf O O O O O O O O Hf Hf O O O Hf Hf Hf O O O O O O Hf Hf O Al Gd O O O Al O O O Al Gd Al O O O O O Al Al O", "tags": "00010100001101010001111001111001111101100101001000011001000111011110001111212111112121212121211111221211212122221112212222211211122122121222122211111111111111111111", "positions_angstrom": [[9.522, 5.212, 6.621], [1.116, 10.161, 7.831], [8.882, 2.516, 6.614], [0.825, 10.487, 11.975], [2.77, 6.05, 5.788], [9.1, 9.418, 15.196], [8.828, 3.955, 5.837], [6.67, 3.954, 9.187], [2.35, 8.626, 5.906], [1.227, 9.735, 6.242], [9.23, 5.737, 12.814], [9.13, 4.125, 15.394], [7.623, 1.512, 6.347], [4.343, 8.133, 10.358], [9.323, 7.994, 6.56], [3.507, 4.438, 9.337], [2.025, 3.406, 5.526], [4.542, 7.228, 9.071], [2.175, 1.933, 7.576], [1.253, 1.184, 11.013], [8.375, 0.908, 10.839], [0.388, 1.444, 9.64], [1.33, 2.516, 11.927], [5.944, 7.46, 8.253], [6.15, 8.318, 6.873], [2.846, 8.858, 12.341], [8.787, 5.915, 11.252], [10.309, 7.975, 9.636], [2.59, 0.744, 10.082], [8.635, 5.38, 7.988], [1.447, 2.0, 6.119], [6.846, 9.341, 10.606], [6.254, 2.317, 11.142], [6.9, 8.327, 11.881], [5.295, 4.174, 15.184], [2.578, 3.629, 12.009], [1.71, 0.561, 5.398], [4.277, 3.046, 9.534], [5.456, 8.2, 12.642], [3.375, 7.465, 6.356], [9.518, 6.581, 5.778], [7.558, 1.727, 11.96], [7.717, 8.217, 6.453], [4.492, 5.691, 9.54], [3.365, 7.484, 7.982], [2.111, 4.739, 6.502], [1.3, 8.921, 11.874], [8.258, 4.146, 8.963], [6.875, 0.624, 7.513], [3.033, 4.495, 7.797], [9.944, 7.774, 8.066], [6.677, 0.821, 13.046], [2.019, 4.571, 13.222], [5.924, 9.937, 6.965], [8.842, 2.826, 8.212], [9.37, 9.139, 10.198], [4.935, 7.755, 5.901], [0.576, 4.932, 7.0], [10.242, 9.147, 5.872], [1.246, 8.398, 10.292], [8.14, 10.102, 9.951], [5.81, 2.676, 9.619], [5.98, 1.523, 8.505], [9.941, 6.609, 10.384], [4.011, 7.813, 11.921], [8.703, 4.476, 10.498], [7.455, 6.876, 11.339], [1.67, 0.915, 8.729], [10.326, 1.927, 6.242], [8.086, 10.448, 8.358], [2.426, 4.362, 10.544], [3.648, 6.323, 12.285], [4.542, 1.214, 19.621], [6.027, 2.961, 14.38], [1.174, 4.735, 23.316], [9.346, 7.452, 13.981], [8.179, 6.18, 21.786], [6.116, 1.241, 17.204], [3.66, 3.948, 15.216], [7.695, 2.874, 16.254], [0.204, 6.622, 15.22], [1.244, 0.951, 19.686], [6.422, 2.344, 21.31], [-0.042, 0.577, 15.58], [1.168, 2.291, 23.253], [5.458, 7.255, 17.457], [2.923, 3.587, 22.892], [3.564, 9.174, 16.838], [6.424, 3.594, 22.897], [1.344, 4.376, 16.426], [4.677, 9.985, 23.313], [2.789, 2.207, 19.162], [9.921, 7.587, 21.295], [9.891, 7.197, 19.079], [8.128, 8.418, 18.237], [0.968, 2.214, 14.911], [4.494, 0.385, 16.21], [3.883, 7.936, 18.55], [6.427, 10.314, 21.499], [8.18, 9.992, 23.31], [6.324, 0.594, 19.079], [2.927, 5.058, 21.501], [10.334, 0.79, 17.433], [6.604, 7.41, 19.192], [9.924, 10.313, 21.489], [5.556, 9.255, 19.062], [2.922, 2.337, 21.305], [7.864, 8.835, 13.108], [4.677, 0.928, 21.79], [9.927, 8.841, 22.879], [1.175, 0.925, 21.778], [9.916, 2.341, 21.299], [2.486, 6.898, 17.639], [0.901, 3.313, 18.984], [8.179, 6.303, 19.689], [8.175, 2.299, 23.262], [4.677, 6.176, 21.789], [3.351, 4.029, 18.673], [2.928, 8.839, 22.883], [6.437, 7.592, 21.304], [2.931, 7.585, 21.3], [2.929, 10.31, 21.492], [4.671, 4.737, 23.321], [4.118, 0.956, 14.438], [3.133, 7.058, 14.904], [1.177, 7.544, 23.248], [1.105, 6.385, 19.737], [1.78, 7.988, 16.029], [1.724, 5.029, 18.382], [8.187, 7.548, 23.261], [6.426, 5.065, 21.507], [6.122, 9.736, 15.349], [8.175, 0.932, 21.784], [1.176, 6.171, 21.782], [9.948, 1.886, 19.07], [4.67, 2.294, 23.266], [8.205, 0.861, 19.669], [4.682, 7.545, 23.259], [8.176, 4.742, 23.317], [9.926, 5.058, 21.496], [4.774, 6.592, 19.692], [6.432, 8.842, 22.889], [9.922, 3.588, 22.888], [1.178, 9.985, 23.303], [5.076, 1.897, 13.336], [5.622, 7.547, 15.348], [0.005, 8.218, 17.352], [3.034, 1.755, 17.011], [10.082, 5.653, 17.861], [10.253, 5.175, 16.232], [8.604, 2.679, 12.651], [5.231, 5.552, 14.319], [3.938, 2.888, 12.392], [7.541, 10.304, 14.433], [10.26, 3.642, 13.519], [3.389, 5.629, 13.907], [1.308, 9.694, 15.246], [6.204, 4.228, 16.504], [0.276, 8.135, 12.819], [8.429, 1.261, 15.151], [7.985, 7.232, 15.553], [2.306, 2.962, 15.866], [8.853, 8.393, 16.653], [8.62, 2.884, 17.899]]}, "run_times": ["melt and quench of 2 cells with the learned potential PET-MAD, 64 runs (164 atoms): 2,095 to 5,584 s each on 4 vCPUs (AMD EPYC, Intel Xeon).", "r²SCAN relaxation in VASP, 128 runs (164 atoms): 663 to 18,390 s each on 16 vCPUs (AMD EPYC, Intel Xeon).", "HSE06 single point in VASP, 4 runs (164 atoms): 1,049 to 1,639 s each on 16 vCPUs (AMD EPYC, Intel Xeon)."]}